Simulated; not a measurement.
{"formula": "MnCoSi", "space_group": "P-62m", "property": "optical response and colour of a metal", "method": {"name": "r²SCAN", "program": "dft", "known_error": "In our tests on 21 metals, its reflectance near 633 nm missed the measured one by 4 percentage points in the median, but by 19 to 28 in copper, TiN and AuAl₂, and in an earlier test by 38 in VN."}, "notes": ["The spectrum is that of independent particles, without local fields or spin–orbit coupling. The free electrons' damping isn't calculated, but taken as 0.1 eV. The transitions between bands are smeared by 0.1 eV, and their lifetimes, which would smooth peaks and dips, are left out.", "A reflectance is a flat surface's at normal incidence, and the colour is that of its mirror reflection in daylight. They and ε are means over polarisations. The film is free-standing and has that mean ε, and the sunlight is AM1.5G. The sphere is far smaller than the wavelength, and a value for a range is a mean over photon energy.", "These are the figures of the magnetic order that is given, and can change much with that order. The plasma energy and colour can be far off if the moments are false.", "The lowest plasmon is taken as the first energy at which ε₁ rises through zero with an ε₂ under 2, or under 5 if that zero is sharp. The strongest peak of energy loss can lie far higher. Over 8 eV ε₁ often grazes zero, so the plasmon can be many eV wide, and another zero could have counted. Its energy hasn't been tested against measurement.", "The remaining notes are on the crystal's structure and ground state.", "r²SCAN puts the magnetic metals Cr, Fe and Co too low in energy beside many of their compounds, so one that has been made can seem unstable, most of all where that element is among its competing phases.", "r²SCAN can give a metal moments that are too large, or that the real one lacks, and can choose the wrong order.", "r²SCAN's large moments on Mn made several metals' volumes over 5% too large in our tests."], "structure": {"cell": {"a": 6.189, "c": 3.255}, "sites": [["Mn", "3f", 0.4039, 0, 0], ["Co", "3g", 0.7458, 0, 0.5], ["Si", "1a", 0, 0, 0], ["Si", "2d", "1/3", "2/3", 0.5]], "relaxed_in": "r²SCAN", "starting_structure": "a calculated one from the Open Quantum Materials Database"}, "values": {"unscreened_plasma_energy_of_free_electrons_eV": 3.35, "least_unscreened_plasma_energy_over_polarisations_eV": 3.26, "polarisation_of_plasmon_and_onset": "none, as they are those of the mean ε", "lowest_plasmon_eV": 20.78, "interband_onset_eV": null, "reflectance_percent": {"450 nm": 59, "550 nm": 57, "633 nm": 52, "650 nm": 52}, "permittivity_at_633_nm": {"ε1": 12, "ε2": 25}, "interband_ε2": {"0.5 eV": 19, "0.75 eV": 18, "1 eV": 21, "1.25 eV": 28, "1.5 eV": 23, "2 eV": 25, "3 eV": 17, "5 eV": 7.0}, "colour_CIELAB": {"L*": 80, "a*": -3, "b*": -3, "C*": 4}, "sunlight_absorbed_by_an_opaque_piece_percent": 46, "daylight_through_a_10_nm_film_percent": 15, "width_of_hyperbolic_range_eV": 0.0, "absorption_of_a_small_sphere_in_water_um2_per_um3": {"400 to 700 nm": 11, "700 to 1350 nm": 3.8}, "mean_interband_ε2_from_800_to_2500_nm": 22}, "ground_state": {"method": "r²SCAN", "program": "dft", "energy_above_hull_meV_per_atom": 24, "magnetic_order": "ferromagnetic"}, "notes_on_the_results": {"notes": ["The free electrons' plasma energy is 3.35 eV (3.3 across c and 3.5 along c). The mean ε₁ first rises through zero at 0.57 eV, but with an ε₂ of 25 that is too damped to count as a plasmon. The lowest zero that is sharp, or has little loss, is the plasmon at 20.78 eV.", "Up to 8 eV, the mean ε₂ of the transitions between bands has local peaks of 28 at 1.3 eV and 30 at 2.3 eV. It is already over 1 at 0.3 eV, the lowest energy that is looked at, so no onset is given. A clear window, in which it stays under 1 just above the plasmon, is looked for only where the plasmon lies under 5 eV.", "At 633 nm, by axis, ε is 13 + 29i across c and 9.0 + 16i along c. Depending on the polarisation, it reflects 55% across c and 45% along c, a contrast of 10 points.", "The absorption of a small sphere of it in water has no strong, clear peak between 0.5 and 5 eV, but rises to 51 μm² per μm³ by 5 eV. The sphere's plasmon needs ε₁ near −3.5 and a small ε₂.", "From 6.07 eV to 6.45 eV, ε₁ is negative for one polarisation and positive for another, and that is the widest of several such stretches. But to count as hyperbolic it has to be larger in size than ε₂ in both, and no such range is 0.05 eV wide. Within that stretch it comes nearest at 6.24 eV, where ε is 1.0 + 8.0i across c and −0.30 + 7.8i along c.", "The remaining notes are on the crystal's structure and ground state.", "The crystal lies 24 meV per atom above another structure of this formula, a measured one (COD 1009071) in space group Pnma."]}, "run_times": {"this_property": ["r²SCAN single point with independent-particle optics (9 atoms, 960 k-points, 66 empty bands, spin-polarised): 57 min on 4 vCPUs (AMD EPYC)."]}}